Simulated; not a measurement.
{"formula": "BiMgInBr6", "space_group": "P-31c", "property": "spin–orbit splittings at the band edges", "method": {"name": "r²SCAN with spin–orbit coupling", "program": "dft", "known_error": "In our tests on 11 semiconductors with no atom heavier than tellurium, r²SCAN's split-off energies were typically 5% under the measured ones (in Carrier and Wei, arXiv:cond-mat/0403409), while its gaps are usually too narrow, and its spin splittings have had only one test against measurement (Sakano et al., arXiv:1205.3005)."}, "notes": ["The bands, and so the gap, were made self-consistent with spin–orbit coupling, with no atom moved.", "The crystal has an inversion, which with time reversal keeps every level twofold, so no band's spins are split.", "Coordinates of k are in the reciprocal axes of the conventional cell.", "The remaining notes are on the crystal's structure and ground state.", "Without spin–orbit coupling, the gap in r²SCAN+rVV10 of a compound of Pb, Bi or Po can be far wider than the real one, as it is in PbTe and Bi₂Te₃.", "With spin–orbit coupling a gap in r²SCAN+rVV10 is usually too narrow, so it needn't be nearer the real one than the gap without."], "values": {"r²SCAN_gap_without_the_coupling_eV": 2.65, "r²SCAN_gap_with_the_coupling_eV": 1.72, "valence_top_at": "near k = (0.33, 0.33, 0.33)", "conduction_bottom_at": "Γ", "valence_spin_splitting_meV": 0, "valence_spin_splitting_coefficient_α_eV_Å": 0, "conduction_spin_splitting_meV": 0, "conduction_spin_splitting_coefficient_α_eV_Å": 0}, "structure": {"cell": {"a": 7.153, "c": 13.812}, "sites": [["Bi", "2c", "1/3", "2/3", 0.25], ["Mg", "2d", "2/3", "1/3", 0.25], ["In", "2b", 0, 0, 0], ["Br", "12i", 0.0198, 0.3786, 0.6343]], "relaxed_in": "r²SCAN+rVV10", "starting_structure": "a calculated one from the Alexandria database"}, "ground_state": {"method": "r²SCAN+rVV10", "program": "dft", "energy_above_hull_meV_per_atom": 68, "magnetic_order": "none"}, "notes_on_the_results": {"notes": ["Without the coupling, neither edge is a threefold level that lies clear of the other bands, so no split-off energy is given."]}, "run_times": {"this_property": ["r²SCAN single point, 2 runs (18 atoms): 17 s (32 k-points) and 27 s (75 k-points) on 4 vCPUs (Intel Xeon).", "r²SCAN single point with band energies, 4 runs (18 atoms, 32 k-points): from 12 s (bands at 21 k-points) to 18 s (bands at 28 k-points) on 16 vCPUs (Intel Xeon), summing to 59 s.", "r²SCAN+SOC single point with band energies (18 atoms, 32 k-points, with a search for the band edges over many further k-points): 22 s on 16 vCPUs (Intel Xeon).", "Together these used 25 vCPU-minutes."]}}